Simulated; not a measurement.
{"series": "F atoms in place of O in amorphous In–Ga–Zn oxide (In:Ga:Zn = 3:1:1)", "what_changes": "the site, named by the metals about the O that was taken out", "about": "These values are gathered from the members' own records, and the series may have further members that aren't given here. A pair of members is compared in the methods that have both. The methods disagree on it if two put it in opposite orders, each by more than any stated margin, and it's otherwise too close to tell if one is within that margin. Signs are counted likewise. A percentage is null where the mean size is within the margin. Agreement between methods doesn't show that they're right.", "quantities": [{"quantity": "the level (+1/−1) from the conduction edge, in eV", "methods_and_checks": ["Plane-wave PAW DFT in our DFT code, in periodic amorphous cells of about 72 metal atoms that a learned potential quenched and r²SCAN relaxed. r²SCAN found the structures, and the hybrids are single points there. DD-PBE0 has 1/ε∞ of exact exchange, and HISS is a double range-separated hybrid. Each site is an O that was chosen at random, apart from its cell's others. \"HSE06, relaxed\" is no single point, but has each structure converged again in HSE06. At each charge DFT relaxed starting structures about the site. Where a first round of those gave a form of the wanted sort, with an even number of electrons, a learned potential proposed more. The lowest form of that sort was taken, which needn't be the lowest in the cell. Where hops were searched, it then settled, step by step, into any lower minimum that it reaches with its charge kept, either over less than 0.2 eV or, if that minimum is no hop away, by a way no higher than its lowest hop. The film wasn't annealed about it. At +1 it's the ion F⁻ at the chosen O's site, or within 2.5 Å of it. At −1, r²SCAN searched for a form that traps two further electrons on metals, of which one lies within 4.2 Å of that site or of the ion. Where there is none, or the level (+1/−1) lies over the conduction edge, it's a shallow donor as far as this search shows, and any such trap is at most metastable. Its starts had the ion at or beside its site, so that form and level are for an ion that has had no time to diffuse away. Parting into a neutral vacancy and a distant ion is often lower, and is estimated apart, where both were calculated. That adds the vacancy's formation energy to that of the added ion that is its cell's lowest in r²SCAN, with no interaction or barrier. Charge 0 wasn't searched, since all three traps of one electron that we tested gave it to the band in a larger cell. A formation energy has the Fermi level at the same method's conduction edge, counts F from ½F₂ and O from ½O₂ at rest, and has Kumagai and Oba's correction for a charge's images. A level (q/q′) is the Fermi level at which those charges' lowest forms tie. Unless they say otherwise, levels are counted from the same method's conduction edge in the perfect cell, with its atoms at rest, so a positive one is in the band. The valence edge is that cell's highest filled level, and a level under it means that the holes would rather be in the band. Two charges' forms may lie at different places, and what is calculated from both then includes the energy of that move. A site that has no such form, as one that traps nothing, has no value. At 30 sites of ten such defects in three compositions, r²SCAN's search was repeated with up to twice the starts and other random shakes. Of their 55 forms, 51 kept their energy within 0.05 eV. The other four differed by 0.3 to 0.5 eV (20 to 35% of r²SCAN's mean gap), two each way, so a search can miss a lower form. The two that fell were among the five traps beside F or Cl, so the level (+1/−1) may well be too high, there by 0.15 eV. In cells four times as large, relaxed again in r²SCAN at the lower cutoff and with no new search, 55 formation energies moved by 0.13 eV, and 39 levels by 0.12 (root mean squares; both about 9% of that gap). Those of charged added O, of two holes and of two trapped electrons moved by up to 0.5. At the same structures, 16 r²SCAN levels differed in VASP by 0.04 eV, and 47 formation energies by 0.08 (root mean squares; 3 and 6% of that gap). From each method's conduction edge, 27 two-electron levels of added O, and of N, F or Cl in an O's place, lay on average 0.60 eV higher in r²SCAN than in the RPA with G₀W₀'s edge, and 0.42 higher in HSE06 (20 and 14% of G₀W₀'s gap). DD-PBE0's and HISS's differed from the RPA's by 2 and 4% of it (root mean squares). No energy or level of this defect in an amorphous film was compared with a measurement, so those and their trends with composition are unchecked. In crystals, the enthalpies of making ZnF₂ and GaF₃ from their metals' oxides and F₂, with O₂ given off, were compared with measured ones, at 298 K and with r²SCAN's harmonic modes. HSE06's were 2.5% off (0.05 eV for each F; a root mean square), within our bar of 0.2 eV, r²SCAN's and DD-PBE0's 3%, and HISS's 6%. In crystalline In₂O₃ and ZnO, r²SCAN's search found no form that traps further electrons. That agrees with measured films of In₂O₃ and (Mg,Zn)O, in which F is a shallow donor, though most of their F gives no carrier. HSE06's gap of amorphous InGaZnO₄ is 21% under measured ones, and DD-PBE0's and HISS's are 8 to 9% over."], "members": [{"member": "cell 1, site 124 (In3)", "note": "Its charges' forms lie 2.7 Å apart. A form of it settled lower while its hops were searched. One of its forms is shallow in r²SCAN.", "HSE06": 0.58, "DD-PBE0": 0.25, "HISS": 0.34, "HSE06, relaxed": 0.56}, {"member": "cell 1, site 95 (In2Zn)", "note": "Its charges' forms lie 2.5 Å apart. One of its forms is shallow in r²SCAN.", "HSE06": 1.16, "DD-PBE0": 0.83, "HISS": 1.0, "HSE06, relaxed": 1.13}, {"member": "cell 2, site 106 (In3)", "r²SCAN": 1.42, "HSE06": 1.27, "DD-PBE0": 0.94, "HISS": 1.01, "HSE06, relaxed": 1.23}, {"member": "cell 2, site 159 (In2Zn2)", "note": "One of its forms is shallow in r²SCAN.", "DD-PBE0": 0.58}, {"member": "cell 3, site 118 (In2Zn2)", "note": "Its defect led to a lower form of the cell. One of its forms is shallow in r²SCAN.", "HSE06": 1.4, "DD-PBE0": 1.06, "HISS": 1.08}, {"member": "cell 3, site 136 (In3Ga)", "note": "r²SCAN found no trap at it."}, {"member": "cell 4, site 144 (InZn3)", "note": "One of its forms is shallow in r²SCAN.", "HSE06": 0.83, "DD-PBE0": 0.51, "HISS": 0.63}, {"member": "cell 4, site 160 (In3Ga)", "note": "One of its forms is shallow in r²SCAN.", "DD-PBE0": 0.41, "HISS": 0.5, "HSE06, relaxed": 0.69}, {"member": "cell 5, site 107 (In3Zn)", "note": "r²SCAN found no trap at it."}, {"member": "cell 5, site 126 (In3)", "note": "r²SCAN found no trap at it."}, {"member": "cell 6, site 71 (In2GaZn)", "note": "One of its forms is shallow in r²SCAN.", "HSE06": 1.2, "DD-PBE0": 0.87, "HISS": 0.95, "HSE06, relaxed": 1.15}, {"member": "cell 6, site 84 (In4)", "note": "A form of it settled lower while its hops were searched. One of its forms is shallow in r²SCAN.", "DD-PBE0": 1.01, "HISS": 1.06, "HSE06, relaxed": 1.3}, {"member": "cell 7, site 113 (In2Ga)", "r²SCAN": 1.48, "HSE06": 1.27, "DD-PBE0": 0.93, "HISS": 0.92, "HSE06, relaxed": 1.23}, {"member": "cell 7, site 151 (In4)", "note": "Its charges' forms lie 3.6 Å apart. A form of it settled lower while its hops were searched. One of its forms is shallow in r²SCAN.", "HSE06": 1.11, "DD-PBE0": 0.8, "HISS": 0.98}, {"member": "cell 8, site 108 (In2Zn)", "note": "Its defect led to a lower form of the cell. Its charges' forms lie 3.5 Å apart. One of its forms is shallow in r²SCAN.", "r²SCAN": 0.7, "HSE06": 0.53, "DD-PBE0": 0.2, "HISS": 0.26, "HSE06, relaxed": 0.48}, {"member": "cell 8, site 148 (InGa2)", "note": "One of its forms is shallow in r²SCAN.", "DD-PBE0": 1.23, "HSE06, relaxed": 1.52}]}, {"quantity": "the formation energy at charge +1, in eV", "methods_and_checks": ["Plane-wave PAW DFT in our DFT code, in periodic amorphous cells of about 72 metal atoms that a learned potential quenched and r²SCAN relaxed. r²SCAN found the structures, and the hybrids are single points there. DD-PBE0 has 1/ε∞ of exact exchange, and HISS is a double range-separated hybrid. Each site is an O that was chosen at random, apart from its cell's others. \"HSE06, relaxed\" is no single point, but has each structure converged again in HSE06. At each charge DFT relaxed starting structures about the site. Where a first round of those gave a form of the wanted sort, with an even number of electrons, a learned potential proposed more. The lowest form of that sort was taken, which needn't be the lowest in the cell. Where hops were searched, it then settled, step by step, into any lower minimum that it reaches with its charge kept, either over less than 0.2 eV or, if that minimum is no hop away, by a way no higher than its lowest hop. The film wasn't annealed about it. At +1 it's the ion F⁻ at the chosen O's site, or within 2.5 Å of it. At −1, r²SCAN searched for a form that traps two further electrons on metals, of which one lies within 4.2 Å of that site or of the ion. Where there is none, or the level (+1/−1) lies over the conduction edge, it's a shallow donor as far as this search shows, and any such trap is at most metastable. Its starts had the ion at or beside its site, so that form and level are for an ion that has had no time to diffuse away. Parting into a neutral vacancy and a distant ion is often lower, and is estimated apart, where both were calculated. That adds the vacancy's formation energy to that of the added ion that is its cell's lowest in r²SCAN, with no interaction or barrier. Charge 0 wasn't searched, since all three traps of one electron that we tested gave it to the band in a larger cell. A formation energy has the Fermi level at the same method's conduction edge, counts F from ½F₂ and O from ½O₂ at rest, and has Kumagai and Oba's correction for a charge's images. A level (q/q′) is the Fermi level at which those charges' lowest forms tie. Unless they say otherwise, levels are counted from the same method's conduction edge in the perfect cell, with its atoms at rest, so a positive one is in the band. The valence edge is that cell's highest filled level, and a level under it means that the holes would rather be in the band. Two charges' forms may lie at different places, and what is calculated from both then includes the energy of that move. A site that has no such form, as one that traps nothing, has no value. At 30 sites of ten such defects in three compositions, r²SCAN's search was repeated with up to twice the starts and other random shakes. Of their 55 forms, 51 kept their energy within 0.05 eV. The other four differed by 0.3 to 0.5 eV (20 to 35% of r²SCAN's mean gap), two each way, so a search can miss a lower form. The two that fell were among the five traps beside F or Cl, so the level (+1/−1) may well be too high, there by 0.15 eV. In cells four times as large, relaxed again in r²SCAN at the lower cutoff and with no new search, 55 formation energies moved by 0.13 eV, and 39 levels by 0.12 (root mean squares; both about 9% of that gap). Those of charged added O, of two holes and of two trapped electrons moved by up to 0.5. At the same structures, 16 r²SCAN levels differed in VASP by 0.04 eV, and 47 formation energies by 0.08 (root mean squares; 3 and 6% of that gap). From each method's conduction edge, 27 two-electron levels of added O, and of N, F or Cl in an O's place, lay on average 0.60 eV higher in r²SCAN than in the RPA with G₀W₀'s edge, and 0.42 higher in HSE06 (20 and 14% of G₀W₀'s gap). DD-PBE0's and HISS's differed from the RPA's by 2 and 4% of it (root mean squares). No energy or level of this defect in an amorphous film was compared with a measurement, so those and their trends with composition are unchecked. In crystals, the enthalpies of making ZnF₂ and GaF₃ from their metals' oxides and F₂, with O₂ given off, were compared with measured ones, at 298 K and with r²SCAN's harmonic modes. HSE06's were 2.5% off (0.05 eV for each F; a root mean square), within our bar of 0.2 eV, r²SCAN's and DD-PBE0's 3%, and HISS's 6%. In crystalline In₂O₃ and ZnO, r²SCAN's search found no form that traps further electrons. That agrees with measured films of In₂O₃ and (Mg,Zn)O, in which F is a shallow donor, though most of their F gives no carrier. HSE06's gap of amorphous InGaZnO₄ is 21% under measured ones, and DD-PBE0's and HISS's are 8 to 9% over."], "members": [{"member": "cell 1, site 124 (In3)", "note": "Its own metals are In2. A form of it settled lower while its hops were searched.", "r²SCAN": -1.77, "HSE06": -1.72, "DD-PBE0": -1.4, "HISS": -1.63, "HSE06, relaxed": -1.7}, {"member": "cell 1, site 95 (In2Zn)", "HSE06": -1.1, "HISS": -0.78}, {"member": "cell 2, site 106 (In3)", "r²SCAN": -1.78, "HSE06": -1.61, "DD-PBE0": -1.28, "HISS": -1.28, "HSE06, relaxed": -1.57}, {"member": "cell 2, site 159 (In2Zn2)", "note": "Its own metals are In2Zn.", "r²SCAN": -1.32, "HSE06": -1.14, "DD-PBE0": -0.81, "HISS": -0.81, "HSE06, relaxed": -1.1}, {"member": "cell 3, site 118 (In2Zn2)", "note": "Its own metals are InZn. Its defect led to a lower form of the cell.", "r²SCAN": -1.81, "HSE06": -1.67, "DD-PBE0": -1.33, "HISS": -1.33, "HSE06, relaxed": -1.62}, {"member": "cell 3, site 136 (In3Ga)", "note": "r²SCAN found no trap for further electrons at it. A form of it settled lower while its hops were searched.", "r²SCAN": -1.03, "HSE06": -0.8, "DD-PBE0": -0.45, "HISS": -0.33, "HSE06, relaxed": -0.75}, {"member": "cell 4, site 144 (InZn3)", "note": "Its own metals are InZn2.", "r²SCAN": -1.65, "HSE06": -1.51, "DD-PBE0": -1.17, "HISS": -1.21, "HSE06, relaxed": -1.46}, {"member": "cell 4, site 160 (In3Ga)", "r²SCAN": -1.35, "HSE06": -1.22, "DD-PBE0": -0.89, "HSE06, relaxed": -1.17}, {"member": "cell 5, site 107 (In3Zn)", "note": "r²SCAN found no trap for further electrons at it.", "r²SCAN": -1.14, "HSE06": -0.89, "DD-PBE0": -0.54, "HISS": -0.46}, {"member": "cell 5, site 126 (In3)", "note": "r²SCAN found no trap for further electrons at it.", "r²SCAN": -1.86, "HSE06": -1.7, "DD-PBE0": -1.37, "HISS": -1.43, "HSE06, relaxed": -1.66}, {"member": "cell 6, site 71 (In2GaZn)", "note": "Its own metals are In2Zn.", "r²SCAN": -1.82, "HSE06": -1.7, "DD-PBE0": -1.38, "HISS": -1.51, "HSE06, relaxed": -1.65}, {"member": "cell 6, site 84 (In4)", "note": "Its own metals are In3. A form of it settled lower while its hops were searched.", "r²SCAN": -1.42, "HSE06": -1.11, "HISS": -0.51, "HSE06, relaxed": -1.06}, {"member": "cell 7, site 113 (In2Ga)", "r²SCAN": -1.27, "HSE06": -1.12, "DD-PBE0": -0.79, "HISS": -0.78, "HSE06, relaxed": -1.08}, {"member": "cell 7, site 151 (In4)", "note": "A form of it settled lower while its hops were searched.", "r²SCAN": -1.59, "HSE06": -1.49, "DD-PBE0": -1.17, "HISS": -1.27, "HSE06, relaxed": -1.45}, {"member": "cell 8, site 108 (In2Zn)", "note": "Its defect led to a lower form of the cell.", "r²SCAN": -1.49, "HSE06": -1.3, "HISS": -0.95, "HSE06, relaxed": -1.26}, {"member": "cell 8, site 148 (InGa2)", "r²SCAN": -2.22, "HSE06": -2.07, "DD-PBE0": -1.74, "HISS": -1.75, "HSE06, relaxed": -2.06}]}, {"quantity": "the formation energy at charge −1, in eV", "methods_and_checks": ["Plane-wave PAW DFT in our DFT code, in periodic amorphous cells of about 72 metal atoms that a learned potential quenched and r²SCAN relaxed. r²SCAN found the structures, and the hybrids are single points there. DD-PBE0 has 1/ε∞ of exact exchange, and HISS is a double range-separated hybrid. Each site is an O that was chosen at random, apart from its cell's others. \"HSE06, relaxed\" is no single point, but has each structure converged again in HSE06. At each charge DFT relaxed starting structures about the site. Where a first round of those gave a form of the wanted sort, with an even number of electrons, a learned potential proposed more. The lowest form of that sort was taken, which needn't be the lowest in the cell. Where hops were searched, it then settled, step by step, into any lower minimum that it reaches with its charge kept, either over less than 0.2 eV or, if that minimum is no hop away, by a way no higher than its lowest hop. The film wasn't annealed about it. At +1 it's the ion F⁻ at the chosen O's site, or within 2.5 Å of it. At −1, r²SCAN searched for a form that traps two further electrons on metals, of which one lies within 4.2 Å of that site or of the ion. Where there is none, or the level (+1/−1) lies over the conduction edge, it's a shallow donor as far as this search shows, and any such trap is at most metastable. Its starts had the ion at or beside its site, so that form and level are for an ion that has had no time to diffuse away. Parting into a neutral vacancy and a distant ion is often lower, and is estimated apart, where both were calculated. That adds the vacancy's formation energy to that of the added ion that is its cell's lowest in r²SCAN, with no interaction or barrier. Charge 0 wasn't searched, since all three traps of one electron that we tested gave it to the band in a larger cell. A formation energy has the Fermi level at the same method's conduction edge, counts F from ½F₂ and O from ½O₂ at rest, and has Kumagai and Oba's correction for a charge's images. A level (q/q′) is the Fermi level at which those charges' lowest forms tie. Unless they say otherwise, levels are counted from the same method's conduction edge in the perfect cell, with its atoms at rest, so a positive one is in the band. The valence edge is that cell's highest filled level, and a level under it means that the holes would rather be in the band. Two charges' forms may lie at different places, and what is calculated from both then includes the energy of that move. A site that has no such form, as one that traps nothing, has no value. At 30 sites of ten such defects in three compositions, r²SCAN's search was repeated with up to twice the starts and other random shakes. Of their 55 forms, 51 kept their energy within 0.05 eV. The other four differed by 0.3 to 0.5 eV (20 to 35% of r²SCAN's mean gap), two each way, so a search can miss a lower form. The two that fell were among the five traps beside F or Cl, so the level (+1/−1) may well be too high, there by 0.15 eV. In cells four times as large, relaxed again in r²SCAN at the lower cutoff and with no new search, 55 formation energies moved by 0.13 eV, and 39 levels by 0.12 (root mean squares; both about 9% of that gap). Those of charged added O, of two holes and of two trapped electrons moved by up to 0.5. At the same structures, 16 r²SCAN levels differed in VASP by 0.04 eV, and 47 formation energies by 0.08 (root mean squares; 3 and 6% of that gap). From each method's conduction edge, 27 two-electron levels of added O, and of N, F or Cl in an O's place, lay on average 0.60 eV higher in r²SCAN than in the RPA with G₀W₀'s edge, and 0.42 higher in HSE06 (20 and 14% of G₀W₀'s gap). DD-PBE0's and HISS's differed from the RPA's by 2 and 4% of it (root mean squares). No energy or level of this defect in an amorphous film was compared with a measurement, so those and their trends with composition are unchecked. In crystals, the enthalpies of making ZnF₂ and GaF₃ from their metals' oxides and F₂, with O₂ given off, were compared with measured ones, at 298 K and with r²SCAN's harmonic modes. HSE06's were 2.5% off (0.05 eV for each F; a root mean square), within our bar of 0.2 eV, r²SCAN's and DD-PBE0's 3%, and HISS's 6%. In crystalline In₂O₃ and ZnO, r²SCAN's search found no form that traps further electrons. That agrees with measured films of In₂O₃ and (Mg,Zn)O, in which F is a shallow donor, though most of their F gives no carrier. HSE06's gap of amorphous InGaZnO₄ is 21% under measured ones, and DD-PBE0's and HISS's are 8 to 9% over."], "members": [{"member": "cell 1, site 124 (In3)", "note": "Its own metals are InZn. One of its forms is shallow in r²SCAN.", "HSE06": -0.56, "DD-PBE0": -0.9, "HSE06, relaxed": -0.58}, {"member": "cell 1, site 95 (In2Zn)", "note": "Its own metals are InZn. One of its forms is shallow in r²SCAN.", "HSE06": 1.21, "DD-PBE0": 0.9, "HISS": 1.21, "HSE06, relaxed": 1.19}, {"member": "cell 2, site 106 (In3)", "r²SCAN": 1.06, "HSE06": 0.93, "DD-PBE0": 0.6, "HSE06, relaxed": 0.9}, {"member": "cell 2, site 159 (In2Zn2)", "note": "One of its forms is shallow in r²SCAN.", "DD-PBE0": 0.36, "HSE06, relaxed": 0.45}, {"member": "cell 3, site 118 (In2Zn2)", "note": "Its own metals are InZn. Its defect led to a lower form of the cell. One of its forms is shallow in r²SCAN.", "HSE06": 1.13, "DD-PBE0": 0.79, "HISS": 0.82, "HSE06, relaxed": 1.09}, {"member": "cell 4, site 144 (InZn3)", "note": "Its own metals are InGaZn. One of its forms is shallow in r²SCAN.", "HSE06": 0.15, "DD-PBE0": -0.16, "HISS": 0.04, "HSE06, relaxed": 0.09}, {"member": "cell 4, site 160 (In3Ga)", "note": "Its own metals are In3. One of its forms is shallow in r²SCAN.", "HSE06": 0.26, "DD-PBE0": -0.07, "HISS": 0.03, "HSE06, relaxed": 0.2}, {"member": "cell 6, site 71 (In2GaZn)", "note": "Its own metals are InZn. One of its forms is shallow in r²SCAN.", "HSE06": 0.7, "DD-PBE0": 0.36, "HISS": 0.4, "HSE06, relaxed": 0.65}, {"member": "cell 6, site 84 (In4)", "note": "Its own metals are In3. One of its forms is shallow in r²SCAN.", "DD-PBE0": 1.27, "HISS": 1.62, "HSE06, relaxed": 1.53}, {"member": "cell 7, site 113 (In2Ga)", "note": "Its own metals are InGa.", "r²SCAN": 1.7, "HSE06": 1.42, "DD-PBE0": 1.08, "HISS": 1.06, "HSE06, relaxed": 1.37}, {"member": "cell 7, site 151 (In4)", "note": "Its own metals are In3. One of its forms is shallow in r²SCAN.", "DD-PBE0": 0.43, "HISS": 0.7, "HSE06, relaxed": 0.69}, {"member": "cell 8, site 108 (In2Zn)", "note": "Its defect led to a lower form of the cell. One of its forms is shallow in r²SCAN.", "r²SCAN": -0.1, "HSE06": -0.24, "DD-PBE0": -0.56, "HISS": -0.42}, {"member": "cell 8, site 148 (InGa2)", "note": "Its own metals are Ga2. One of its forms is shallow in r²SCAN.", "HSE06": 1.04, "HSE06, relaxed": 0.99}]}, {"quantity": "the Fermi level at which the ion at charge +1 would take two electrons and part into a neutral vacancy and a distant ion, from the conduction edge, in eV", "methods_and_checks": ["Plane-wave PAW DFT in our DFT code, in periodic amorphous cells of about 72 metal atoms that a learned potential quenched and r²SCAN relaxed. r²SCAN found the structures, and the hybrids are single points there. DD-PBE0 has 1/ε∞ of exact exchange, and HISS is a double range-separated hybrid. Each site is an O that was chosen at random, apart from its cell's others. \"HSE06, relaxed\" is no single point, but has each structure converged again in HSE06. At each charge DFT relaxed starting structures about the site. Where a first round of those gave a form of the wanted sort, with an even number of electrons, a learned potential proposed more. The lowest form of that sort was taken, which needn't be the lowest in the cell. Where hops were searched, it then settled, step by step, into any lower minimum that it reaches with its charge kept, either over less than 0.2 eV or, if that minimum is no hop away, by a way no higher than its lowest hop. The film wasn't annealed about it. At +1 it's the ion F⁻ at the chosen O's site, or within 2.5 Å of it. At −1, r²SCAN searched for a form that traps two further electrons on metals, of which one lies within 4.2 Å of that site or of the ion. Where there is none, or the level (+1/−1) lies over the conduction edge, it's a shallow donor as far as this search shows, and any such trap is at most metastable. Its starts had the ion at or beside its site, so that form and level are for an ion that has had no time to diffuse away. Parting into a neutral vacancy and a distant ion is often lower, and is estimated apart, where both were calculated. That adds the vacancy's formation energy to that of the added ion that is its cell's lowest in r²SCAN, with no interaction or barrier. Charge 0 wasn't searched, since all three traps of one electron that we tested gave it to the band in a larger cell. A formation energy has the Fermi level at the same method's conduction edge, counts F from ½F₂ and O from ½O₂ at rest, and has Kumagai and Oba's correction for a charge's images. A level (q/q′) is the Fermi level at which those charges' lowest forms tie. Unless they say otherwise, levels are counted from the same method's conduction edge in the perfect cell, with its atoms at rest, so a positive one is in the band. The valence edge is that cell's highest filled level, and a level under it means that the holes would rather be in the band. Two charges' forms may lie at different places, and what is calculated from both then includes the energy of that move. A site that has no such form, as one that traps nothing, has no value. At 30 sites of ten such defects in three compositions, r²SCAN's search was repeated with up to twice the starts and other random shakes. Of their 55 forms, 51 kept their energy within 0.05 eV. The other four differed by 0.3 to 0.5 eV (20 to 35% of r²SCAN's mean gap), two each way, so a search can miss a lower form. The two that fell were among the five traps beside F or Cl, so the level (+1/−1) may well be too high, there by 0.15 eV. In cells four times as large, relaxed again in r²SCAN at the lower cutoff and with no new search, 55 formation energies moved by 0.13 eV, and 39 levels by 0.12 (root mean squares; both about 9% of that gap). Those of charged added O, of two holes and of two trapped electrons moved by up to 0.5. At the same structures, 16 r²SCAN levels differed in VASP by 0.04 eV, and 47 formation energies by 0.08 (root mean squares; 3 and 6% of that gap). From each method's conduction edge, 27 two-electron levels of added O, and of N, F or Cl in an O's place, lay on average 0.60 eV higher in r²SCAN than in the RPA with G₀W₀'s edge, and 0.42 higher in HSE06 (20 and 14% of G₀W₀'s gap). DD-PBE0's and HISS's differed from the RPA's by 2 and 4% of it (root mean squares). No energy or level of this defect in an amorphous film was compared with a measurement, so those and their trends with composition are unchecked. In crystals, the enthalpies of making ZnF₂ and GaF₃ from their metals' oxides and F₂, with O₂ given off, were compared with measured ones, at 298 K and with r²SCAN's harmonic modes. HSE06's were 2.5% off (0.05 eV for each F; a root mean square), within our bar of 0.2 eV, r²SCAN's and DD-PBE0's 3%, and HISS's 6%. In crystalline In₂O₃ and ZnO, r²SCAN's search found no form that traps further electrons. That agrees with measured films of In₂O₃ and (Mg,Zn)O, in which F is a shallow donor, though most of their F gives no carrier. HSE06's gap of amorphous InGaZnO₄ is 21% under measured ones, and DD-PBE0's and HISS's are 8 to 9% over."], "members": [{"member": "cell 1, site 124 (In3)", "note": "A form of it settled lower while its hops were searched.", "r²SCAN": 0.75, "HSE06": 0.57, "DD-PBE0": 0.23, "HISS": 0.25, "HSE06, relaxed": 0.55}, {"member": "cell 1, site 95 (In2Zn)", "note": "The bare vacancy is shallow in r²SCAN.", "r²SCAN": 0.55, "HSE06": 0.33, "DD-PBE0": 0.01, "HISS": 0.02, "HSE06, relaxed": 0.3}, {"member": "cell 2, site 106 (In3)", "r²SCAN": 0.9, "DD-PBE0": 0.39, "HISS": 0.44, "HSE06, relaxed": 0.67}, {"member": "cell 2, site 159 (In2Zn2)", "r²SCAN": 1.06, "HSE06": 0.9, "DD-PBE0": 0.57, "HISS": 0.68, "HSE06, relaxed": 0.82}, {"member": "cell 3, site 118 (In2Zn2)", "note": "Its defect led to a lower form of the cell.", "r²SCAN": 1.46, "HSE06": 1.33, "DD-PBE0": 1.01, "HISS": 1.11}, {"member": "cell 3, site 136 (In3Ga)", "note": "A form of it settled lower while its hops were searched.", "r²SCAN": 1.05, "HSE06": 0.8, "DD-PBE0": 0.46, "HISS": 0.41}, {"member": "cell 4, site 144 (InZn3)", "r²SCAN": 0.98, "HSE06": 0.9, "DD-PBE0": 0.57, "HISS": 0.71, "HSE06, relaxed": 0.85}, {"member": "cell 4, site 160 (In3Ga)", "note": "The bare vacancy is shallow in r²SCAN.", "r²SCAN": 1.53, "HSE06": 1.42, "DD-PBE0": 1.1, "HISS": 1.3}, {"member": "cell 5, site 107 (In3Zn)", "note": "The bare vacancy is shallow in r²SCAN.", "r²SCAN": 0.82, "HSE06": 0.69, "DD-PBE0": 0.36, "HISS": 0.46, "HSE06, relaxed": 0.64}, {"member": "cell 6, site 84 (In4)", "note": "A form of it settled lower while its hops were searched.", "r²SCAN": 1.21, "HSE06": 0.95, "HISS": 0.55, "HSE06, relaxed": 0.89}, {"member": "cell 7, site 113 (In2Ga)", "HSE06": 0.5, "DD-PBE0": 0.14, "HISS": -0.01, "HSE06, relaxed": 0.47}, {"member": "cell 7, site 151 (In4)", "note": "A form of it settled lower while its hops were searched. The bare vacancy is shallow in r²SCAN.", "r²SCAN": 1.1, "HSE06": 0.89, "DD-PBE0": 0.57, "HISS": 0.65}, {"member": "cell 8, site 148 (InGa2)", "note": "The bare vacancy is shallow in r²SCAN.", "r²SCAN": 1.43, "HISS": 1.04, "HSE06, relaxed": 1.26}]}, {"quantity": "the barrier of the lowest hop found at charge +1 (F moves to another place), in eV", "methods_and_checks": ["Plane-wave PAW DFT in our DFT code, in periodic amorphous cells of about 72 metal atoms that a learned potential quenched and r²SCAN relaxed. r²SCAN found the structures, and the hybrids are single points there. DD-PBE0 has 1/ε∞ of exact exchange, and HISS is a double range-separated hybrid. Each site is an O that was chosen at random, apart from its cell's others. \"HSE06, relaxed\" is no single point, but has each structure converged again in HSE06. At each charge DFT relaxed starting structures about the site. Where a first round of those gave a form of the wanted sort, with an even number of electrons, a learned potential proposed more. The lowest form of that sort was taken, which needn't be the lowest in the cell. Where hops were searched, it then settled, step by step, into any lower minimum that it reaches with its charge kept, either over less than 0.2 eV or, if that minimum is no hop away, by a way no higher than its lowest hop. The film wasn't annealed about it. At +1 it's the ion F⁻ at the chosen O's site, or within 2.5 Å of it. At −1, r²SCAN searched for a form that traps two further electrons on metals, of which one lies within 4.2 Å of that site or of the ion. Where there is none, or the level (+1/−1) lies over the conduction edge, it's a shallow donor as far as this search shows, and any such trap is at most metastable. Its starts had the ion at or beside its site, so that form and level are for an ion that has had no time to diffuse away. Parting into a neutral vacancy and a distant ion is often lower, and is estimated apart, where both were calculated. That adds the vacancy's formation energy to that of the added ion that is its cell's lowest in r²SCAN, with no interaction or barrier. Charge 0 wasn't searched, since all three traps of one electron that we tested gave it to the band in a larger cell. A hop moves the defect by over 1.5 Å, or changes which anions are bonded to each other. It keeps its charge all the way, and in r²SCAN has a barrier back of at least 0.15 eV. Ways on which the charge leaves for a band weren't aimed at, and don't count. A move of under 2.5 Å counts only if the ion both loses a metal and gains one. Changing places with an O was hardly searched. A hop may only cross the void that it's in, and leaving that can take several times as much, so the lowest doesn't show how mobile it is. Its hops were aimed at places between the film's atoms. Most leave its own site vacant, though an O may move in. Those by way of a second vacancy, which may be far lower, weren't searched. A hop's barrier is r²SCAN's highest saddle over the start, with no zero-point energy or correction for images. Where it has several, those within 0.1 eV of that one were tested too, and some lower ones, as where its prefactor is large. Its rate adds the waiting time over any of them that lengthens the wait by a quarter or more in some method. An untested one may still be the slowest. A rate is along that one way, and counts no time in any minimum but the start. A hop's end may fall further. A single hop may be undone, so these aren't the activation energies of diffusion. A hop is a site's lowest of its sort in r²SCAN, even where the defect would sooner ionise. A site has no value where none of that sort was converged, and may have none where its search suggests a lower one, so those that have one needn't be typical. Nor has it one in a method in which the hop is shallow, with a filled level at its start or a counted saddle over the conduction edge or within 0.3 eV of it. Of a site's hops that end with the same sort of bonds among anions, only the lowest counts, and none does where a lower way was left unjoined. At 14 sites of seven such defects in two compositions, r²SCAN's search was repeated with about twice the starts and paths. Two, of F and Cl in an O's place, found lower starts and hadn't ended. Of the others' 14 lowest barriers, eight stayed within 0.05 eV, and six fell, by 3 to 23%, so a lower hop is often missed. Converged again in cells four times as large, in r²SCAN at the lower cutoff, 13 barriers moved by 0.06 eV (root mean square; 4% of their mean), and one of them by about 20%. Another, which moves 26 atoms, didn't converge there. At the same structures, 94 r²SCAN barriers, none of them O₂'s, differed in VASP by 0.05 eV (root mean square; 4% of their mean), and the oxide ion's by 9%. Against the RPA at the same structures, 131 barriers of F, Cl, N₂ and the oxide ion differed by 8% in r²SCAN, 4% in HSE06, 5% in DD-PBE0 and 14% in HISS (root mean squares, over their mean of 1.3 eV). These defects' prefactors weren't tested, and nor was the harmonic approximation. We know of no measured barrier or rate that is surely this defect's, so these values are unchecked."], "members": [{"member": "cell 1, site 124 (In3)", "note": "Its own metals are In2. It starts from a lower form than the first search's, into which it settled.", "r²SCAN": 1.46, "HSE06": 1.47, "DD-PBE0": 1.48, "HISS": 1.59, "HSE06, relaxed": 1.47}, {"member": "cell 1, site 95 (In2Zn)", "r²SCAN": 0.32, "HSE06": 0.27, "DD-PBE0": 0.26, "HISS": 0.19, "HSE06, relaxed": 0.28}, {"member": "cell 2, site 106 (In3)", "r²SCAN": 2.45, "HSE06": 2.42, "DD-PBE0": 2.43, "HISS": 2.49, "HSE06, relaxed": 2.41}, {"member": "cell 2, site 159 (In2Zn2)", "note": "Its own metals are In2Zn.", "r²SCAN": 2.42, "HSE06": 2.44, "DD-PBE0": 2.44, "HISS": 2.48, "HSE06, relaxed": 2.42}, {"member": "cell 3, site 118 (In2Zn2)", "note": "Its own metals are InZn. Its defect led to a lower form of the cell.", "r²SCAN": 2.22, "HSE06": 2.2, "DD-PBE0": 2.2, "HISS": 2.2}, {"member": "cell 3, site 136 (In3Ga)", "note": "It starts from a lower form than the first search's, into which it settled.", "r²SCAN": 2.33, "HSE06": 2.32, "DD-PBE0": 2.33, "HISS": 2.37, "HSE06, relaxed": 2.34}, {"member": "cell 4, site 144 (InZn3)", "note": "Its own metals are InZn2.", "r²SCAN": 1.98, "HSE06": 2.17, "DD-PBE0": 2.19, "HISS": 2.48}, {"member": "cell 4, site 160 (In3Ga)", "r²SCAN": 1.27, "HSE06": 1.27, "DD-PBE0": 1.28, "HISS": 1.33}, {"member": "cell 5, site 107 (In3Zn)", "r²SCAN": 2.21, "HSE06": 2.31, "DD-PBE0": 2.32, "HISS": 2.5, "HSE06, relaxed": 2.31}, {"member": "cell 5, site 126 (In3)", "r²SCAN": 1.59, "HSE06": 1.6, "DD-PBE0": 1.61, "HISS": 1.71, "HSE06, relaxed": 1.59}, {"member": "cell 6, site 84 (In4)", "note": "Its own metals are In3. It starts from a lower form than the first search's, into which it settled.", "r²SCAN": 1.49, "HSE06": 1.41, "DD-PBE0": 1.4, "HISS": 1.32, "HSE06, relaxed": 1.41}, {"member": "cell 7, site 113 (In2Ga)", "r²SCAN": 1.08, "HSE06": 1.0, "DD-PBE0": 0.99, "HISS": 0.9, "HSE06, relaxed": 1.01}, {"member": "cell 7, site 151 (In4)", "note": "It starts from a lower form than the first search's, into which it settled.", "r²SCAN": 0.8}, {"member": "cell 8, site 108 (In2Zn)", "note": "Its defect led to a lower form of the cell.", "r²SCAN": 1.24, "HSE06": 1.26, "DD-PBE0": 1.27, "HISS": 1.3}, {"member": "cell 8, site 148 (InGa2)", "r²SCAN": 0.93, "HSE06": 0.87, "HSE06, relaxed": 0.87}]}, {"quantity": "the energy of filling the same site's vacancy from ½F₂, from charge 0 to +1, with electrons at the conduction edge, in eV", "methods_and_checks": ["Plane-wave PAW DFT in our DFT code, in periodic amorphous cells of about 72 metal atoms that a learned potential quenched and r²SCAN relaxed. r²SCAN found the structures, and the hybrids are single points there. DD-PBE0 has 1/ε∞ of exact exchange, and HISS is a double range-separated hybrid. Each site is an O that was chosen at random, apart from its cell's others. \"HSE06, relaxed\" is no single point, but has each structure converged again in HSE06. At each charge DFT relaxed starting structures about the site. Where a first round of those gave a form of the wanted sort, with an even number of electrons, a learned potential proposed more. The lowest form of that sort was taken, which needn't be the lowest in the cell. Where hops were searched, it then settled, step by step, into any lower minimum that it reaches with its charge kept, either over less than 0.2 eV or, if that minimum is no hop away, by a way no higher than its lowest hop. The film wasn't annealed about it. At +1 it's the ion F⁻ at the chosen O's site, or within 2.5 Å of it. At −1, r²SCAN searched for a form that traps two further electrons on metals, of which one lies within 4.2 Å of that site or of the ion. Where there is none, or the level (+1/−1) lies over the conduction edge, it's a shallow donor as far as this search shows, and any such trap is at most metastable. Its starts had the ion at or beside its site, so that form and level are for an ion that has had no time to diffuse away. Parting into a neutral vacancy and a distant ion is often lower, and is estimated apart, where both were calculated. That adds the vacancy's formation energy to that of the added ion that is its cell's lowest in r²SCAN, with no interaction or barrier. Charge 0 wasn't searched, since all three traps of one electron that we tested gave it to the band in a larger cell. A formation energy has the Fermi level at the same method's conduction edge, counts F from ½F₂ and O from ½O₂ at rest, and has Kumagai and Oba's correction for a charge's images. A level (q/q′) is the Fermi level at which those charges' lowest forms tie. Unless they say otherwise, levels are counted from the same method's conduction edge in the perfect cell, with its atoms at rest, so a positive one is in the band. The valence edge is that cell's highest filled level, and a level under it means that the holes would rather be in the band. Two charges' forms may lie at different places, and what is calculated from both then includes the energy of that move. A site that has no such form, as one that traps nothing, has no value. At 30 sites of ten such defects in three compositions, r²SCAN's search was repeated with up to twice the starts and other random shakes. Of their 55 forms, 51 kept their energy within 0.05 eV. The other four differed by 0.3 to 0.5 eV (20 to 35% of r²SCAN's mean gap), two each way, so a search can miss a lower form. The two that fell were among the five traps beside F or Cl, so the level (+1/−1) may well be too high, there by 0.15 eV. In cells four times as large, relaxed again in r²SCAN at the lower cutoff and with no new search, 55 formation energies moved by 0.13 eV, and 39 levels by 0.12 (root mean squares; both about 9% of that gap). Those of charged added O, of two holes and of two trapped electrons moved by up to 0.5. At the same structures, 16 r²SCAN levels differed in VASP by 0.04 eV, and 47 formation energies by 0.08 (root mean squares; 3 and 6% of that gap). From each method's conduction edge, 27 two-electron levels of added O, and of N, F or Cl in an O's place, lay on average 0.60 eV higher in r²SCAN than in the RPA with G₀W₀'s edge, and 0.42 higher in HSE06 (20 and 14% of G₀W₀'s gap). DD-PBE0's and HISS's differed from the RPA's by 2 and 4% of it (root mean squares). No energy or level of this defect in an amorphous film was compared with a measurement, so those and their trends with composition are unchecked. In crystals, the enthalpies of making ZnF₂ and GaF₃ from their metals' oxides and F₂, with O₂ given off, were compared with measured ones, at 298 K and with r²SCAN's harmonic modes. HSE06's were 2.5% off (0.05 eV for each F; a root mean square), within our bar of 0.2 eV, r²SCAN's and DD-PBE0's 3%, and HISS's 6%. In crystalline In₂O₃ and ZnO, r²SCAN's search found no form that traps further electrons. That agrees with measured films of In₂O₃ and (Mg,Zn)O, in which F is a shallow donor, though most of their F gives no carrier. HSE06's gap of amorphous InGaZnO₄ is 21% under measured ones, and DD-PBE0's and HISS's are 8 to 9% over."], "members": [{"member": "cell 1, site 95 (In2Zn)", "note": "The bare vacancy is shallow in r²SCAN.", "r²SCAN": -4.19, "HSE06": -3.78, "DD-PBE0": -3.5, "HISS": -3.95, "HSE06, relaxed": -3.72}, {"member": "cell 2, site 106 (In3)", "r²SCAN": -4.99, "HSE06": -4.56, "DD-PBE0": -4.27, "HISS": -4.65, "HSE06, relaxed": -4.51}, {"member": "cell 2, site 159 (In2Zn2)", "r²SCAN": -5.32, "HSE06": -4.93, "DD-PBE0": -4.64, "HISS": -5.14, "HSE06, relaxed": -4.81}, {"member": "cell 3, site 118 (In2Zn2)", "note": "Its defect led to a lower form of the cell.", "r²SCAN": -5.91, "HSE06": -5.56, "DD-PBE0": -5.28, "HISS": -5.75, "HSE06, relaxed": -5.51}, {"member": "cell 3, site 136 (In3Ga)", "r²SCAN": -5.09, "HSE06": -4.5, "DD-PBE0": -4.18, "HISS": -4.34, "HSE06, relaxed": -4.45}, {"member": "cell 4, site 144 (InZn3)", "r²SCAN": -4.71, "HSE06": -4.41, "DD-PBE0": -4.12, "HISS": -4.61, "HSE06, relaxed": -4.36}, {"member": "cell 4, site 160 (In3Ga)", "note": "The bare vacancy is shallow in r²SCAN.", "r²SCAN": -5.8, "HSE06": -5.45, "DD-PBE0": -5.18, "HISS": -5.79, "HSE06, relaxed": -5.38}, {"member": "cell 5, site 107 (In3Zn)", "note": "The bare vacancy is shallow in r²SCAN.", "r²SCAN": -5.12, "HSE06": -4.75, "DD-PBE0": -4.47, "HISS": -4.91, "HSE06, relaxed": -4.69}, {"member": "cell 6, site 84 (In4)", "r²SCAN": -5.37, "HSE06": -4.81, "DD-PBE0": -4.49, "HISS": -4.68, "HSE06, relaxed": -4.75}, {"member": "cell 7, site 113 (In2Ga)", "r²SCAN": -4.45, "HSE06": -3.91, "DD-PBE0": -3.58, "HISS": -3.64, "HSE06, relaxed": -3.87}, {"member": "cell 7, site 151 (In4)", "note": "The bare vacancy is shallow in r²SCAN.", "r²SCAN": -5.1, "HSE06": -4.71, "DD-PBE0": -4.44, "HISS": -4.96, "HSE06, relaxed": -4.65}, {"member": "cell 8, site 148 (InGa2)", "note": "The bare vacancy is shallow in r²SCAN.", "r²SCAN": -5.97, "HSE06": -5.61, "DD-PBE0": -5.32, "HISS": -5.78, "HSE06, relaxed": -5.58}], "agreement": {"margin": 0.05, "all methods": {"on_each_member's_sign": {"agree": 12, "disagree": 0}, "on_each_pair's_order": {"agree": 52, "disagree": 5, "too_close_to_tell": 9}}, "HSE06 against r²SCAN": {"on_each_member's_sign": {"agree": 12, "disagree": 0}, "on_each_pair's_order": {"agree": 60, "disagree": 1, "too_close_to_tell": 5}, "mean_difference": 0.42, "mean_absolute_difference_as_percent_of_the_mean_size": 8.1, "mean_absolute_difference_in_changes_between_members_as_percent_of_their_mean_size": 16.0}, "DD-PBE0 against r²SCAN": {"on_each_member's_sign": {"agree": 12, "disagree": 0}, "on_each_pair's_order": {"agree": 58, "disagree": 1, "too_close_to_tell": 7}, "mean_difference": 0.713, "mean_absolute_difference_as_percent_of_the_mean_size": 13.8, "mean_absolute_difference_in_changes_between_members_as_percent_of_their_mean_size": 18.7}, "HISS against r²SCAN": {"on_each_member's_sign": {"agree": 12, "disagree": 0}, "on_each_pair's_order": {"agree": 52, "disagree": 5, "too_close_to_tell": 9}, "mean_difference": 0.318, "mean_absolute_difference_as_percent_of_the_mean_size": 6.2, "mean_absolute_difference_in_changes_between_members_as_percent_of_their_mean_size": 45.6}, "HSE06, relaxed against r²SCAN": {"on_each_member's_sign": {"agree": 12, "disagree": 0}, "on_each_pair's_order": {"agree": 61, "disagree": 1, "too_close_to_tell": 4}, "mean_difference": 0.478, "mean_absolute_difference_as_percent_of_the_mean_size": 9.3, "mean_absolute_difference_in_changes_between_members_as_percent_of_their_mean_size": 16.6}}}, {"quantity": "the energy of filling the same site's vacancy from ½F₂, from charge +2 to +1, with electrons at the conduction edge, in eV", "methods_and_checks": ["Plane-wave PAW DFT in our DFT code, in periodic amorphous cells of about 72 metal atoms that a learned potential quenched and r²SCAN relaxed. r²SCAN found the structures, and the hybrids are single points there. DD-PBE0 has 1/ε∞ of exact exchange, and HISS is a double range-separated hybrid. Each site is an O that was chosen at random, apart from its cell's others. \"HSE06, relaxed\" is no single point, but has each structure converged again in HSE06. At each charge DFT relaxed starting structures about the site. Where a first round of those gave a form of the wanted sort, with an even number of electrons, a learned potential proposed more. The lowest form of that sort was taken, which needn't be the lowest in the cell. Where hops were searched, it then settled, step by step, into any lower minimum that it reaches with its charge kept, either over less than 0.2 eV or, if that minimum is no hop away, by a way no higher than its lowest hop. The film wasn't annealed about it. At +1 it's the ion F⁻ at the chosen O's site, or within 2.5 Å of it. At −1, r²SCAN searched for a form that traps two further electrons on metals, of which one lies within 4.2 Å of that site or of the ion. Where there is none, or the level (+1/−1) lies over the conduction edge, it's a shallow donor as far as this search shows, and any such trap is at most metastable. Its starts had the ion at or beside its site, so that form and level are for an ion that has had no time to diffuse away. Parting into a neutral vacancy and a distant ion is often lower, and is estimated apart, where both were calculated. That adds the vacancy's formation energy to that of the added ion that is its cell's lowest in r²SCAN, with no interaction or barrier. Charge 0 wasn't searched, since all three traps of one electron that we tested gave it to the band in a larger cell. A formation energy has the Fermi level at the same method's conduction edge, counts F from ½F₂ and O from ½O₂ at rest, and has Kumagai and Oba's correction for a charge's images. A level (q/q′) is the Fermi level at which those charges' lowest forms tie. Unless they say otherwise, levels are counted from the same method's conduction edge in the perfect cell, with its atoms at rest, so a positive one is in the band. The valence edge is that cell's highest filled level, and a level under it means that the holes would rather be in the band. Two charges' forms may lie at different places, and what is calculated from both then includes the energy of that move. A site that has no such form, as one that traps nothing, has no value. At 30 sites of ten such defects in three compositions, r²SCAN's search was repeated with up to twice the starts and other random shakes. Of their 55 forms, 51 kept their energy within 0.05 eV. The other four differed by 0.3 to 0.5 eV (20 to 35% of r²SCAN's mean gap), two each way, so a search can miss a lower form. The two that fell were among the five traps beside F or Cl, so the level (+1/−1) may well be too high, there by 0.15 eV. In cells four times as large, relaxed again in r²SCAN at the lower cutoff and with no new search, 55 formation energies moved by 0.13 eV, and 39 levels by 0.12 (root mean squares; both about 9% of that gap). Those of charged added O, of two holes and of two trapped electrons moved by up to 0.5. At the same structures, 16 r²SCAN levels differed in VASP by 0.04 eV, and 47 formation energies by 0.08 (root mean squares; 3 and 6% of that gap). From each method's conduction edge, 27 two-electron levels of added O, and of N, F or Cl in an O's place, lay on average 0.60 eV higher in r²SCAN than in the RPA with G₀W₀'s edge, and 0.42 higher in HSE06 (20 and 14% of G₀W₀'s gap). DD-PBE0's and HISS's differed from the RPA's by 2 and 4% of it (root mean squares). No energy or level of this defect in an amorphous film was compared with a measurement, so those and their trends with composition are unchecked. In crystals, the enthalpies of making ZnF₂ and GaF₃ from their metals' oxides and F₂, with O₂ given off, were compared with measured ones, at 298 K and with r²SCAN's harmonic modes. HSE06's were 2.5% off (0.05 eV for each F; a root mean square), within our bar of 0.2 eV, r²SCAN's and DD-PBE0's 3%, and HISS's 6%. In crystalline In₂O₃ and ZnO, r²SCAN's search found no form that traps further electrons. That agrees with measured films of In₂O₃ and (Mg,Zn)O, in which F is a shallow donor, though most of their F gives no carrier. HSE06's gap of amorphous InGaZnO₄ is 21% under measured ones, and DD-PBE0's and HISS's are 8 to 9% over."], "members": [{"member": "cell 2, site 106 (In3)", "r²SCAN": -4.48, "HSE06": -4.34, "DD-PBE0": -4.71, "HISS": -5.02, "HSE06, relaxed": -4.36}, {"member": "cell 2, site 159 (In2Zn2)", "r²SCAN": -4.52, "HSE06": -4.51, "DD-PBE0": -4.88, "HISS": -5.32, "HSE06, relaxed": -4.54}, {"member": "cell 3, site 118 (In2Zn2)", "note": "Its defect led to a lower form of the cell.", "r²SCAN": -4.42, "HSE06": -4.24, "DD-PBE0": -4.59, "HISS": -4.74, "HSE06, relaxed": -4.28}, {"member": "cell 3, site 136 (In3Ga)", "r²SCAN": -4.78, "HSE06": -4.67, "DD-PBE0": -5.05, "HISS": -5.38, "HSE06, relaxed": -4.72}, {"member": "cell 4, site 144 (InZn3)", "r²SCAN": -4.37, "HSE06": -4.32, "DD-PBE0": -4.68, "HISS": -4.98, "HSE06, relaxed": -4.35}, {"member": "cell 4, site 160 (In3Ga)", "r²SCAN": -4.74, "HSE06": -4.7, "DD-PBE0": -5.09, "HISS": -5.57, "HSE06, relaxed": -4.73}, {"member": "cell 5, site 107 (In3Zn)", "r²SCAN": -4.84, "HSE06": -4.8, "DD-PBE0": -5.18, "HISS": -5.54, "HSE06, relaxed": -4.81}, {"member": "cell 5, site 126 (In3)", "r²SCAN": -4.33, "HSE06": -4.27, "DD-PBE0": -4.65, "HISS": -5.0, "HSE06, relaxed": -4.29}, {"member": "cell 6, site 71 (In2GaZn)", "r²SCAN": -3.42, "HSE06": -3.32, "DD-PBE0": -3.69, "HISS": -3.96, "HSE06, relaxed": -3.36}, {"member": "cell 6, site 84 (In4)", "r²SCAN": -4.5, "HSE06": -4.34, "DD-PBE0": -4.7, "HISS": -4.87, "HSE06, relaxed": -4.37}, {"member": "cell 7, site 113 (In2Ga)", "r²SCAN": -4.19, "HSE06": -4.05, "DD-PBE0": -4.41, "HISS": -4.59, "HSE06, relaxed": -4.05}, {"member": "cell 7, site 151 (In4)", "r²SCAN": -3.87, "HSE06": -3.75, "DD-PBE0": -4.12, "HISS": -4.45}, {"member": "cell 8, site 148 (InGa2)", "r²SCAN": -3.34, "HSE06": -3.21, "DD-PBE0": -3.57, "HISS": -3.74, "HSE06, relaxed": -3.25}], "agreement": {"margin": 0.05, "all methods": {"on_each_member's_sign": {"agree": 13, "disagree": 0}, "on_each_pair's_order": {"agree": 66, "disagree": 3, "too_close_to_tell": 9}}, "HSE06 against r²SCAN": {"on_each_member's_sign": {"agree": 13, "disagree": 0}, "on_each_pair's_order": {"agree": 69, "disagree": 0, "too_close_to_tell": 9}, "mean_difference": 0.0985, "mean_absolute_difference_as_percent_of_the_mean_size": 2.3, "mean_absolute_difference_in_changes_between_members_as_percent_of_their_mean_size": 11.8}, "DD-PBE0 against r²SCAN": {"on_each_member's_sign": {"agree": 13, "disagree": 0}, "on_each_pair's_order": {"agree": 68, "disagree": 1, "too_close_to_tell": 9}, "mean_difference": -0.271, "mean_absolute_difference_as_percent_of_the_mean_size": 6.3, "mean_absolute_difference_in_changes_between_members_as_percent_of_their_mean_size": 13.6}, "HISS against r²SCAN": {"on_each_member's_sign": {"agree": 13, "disagree": 0}, "on_each_pair's_order": {"agree": 66, "disagree": 3, "too_close_to_tell": 9}, "mean_difference": -0.566, "mean_absolute_difference_as_percent_of_the_mean_size": 13.2, "mean_absolute_difference_in_changes_between_members_as_percent_of_their_mean_size": 35.8}, "HSE06, relaxed against r²SCAN": {"on_each_member's_sign": {"agree": 12, "disagree": 0}, "on_each_pair's_order": {"agree": 57, "disagree": 0, "too_close_to_tell": 9}, "mean_difference": 0.0683, "mean_absolute_difference_as_percent_of_the_mean_size": 1.7, "mean_absolute_difference_in_changes_between_members_as_percent_of_their_mean_size": 12.7}}}]}